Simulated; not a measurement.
{"formula": "Sc2Cu", "space_group": "Cmcm", "property": "plasma frequency and Fermi velocity", "method": {"name": "r²SCAN", "program": "The DFT code and BoltzTraP2 26.3.1", "known_error": "In our tests on 28 metals, its plasma frequencies missed the measured ones by 13% in the median and were mostly too high, most of all in the magnets Fe and FeSn, at 1.7 and 2.6 times the measured."}, "notes": ["BoltzTraP2 interpolated the bands from 2070 irreducible k-points. The sums over the Fermi surface are at 300 K, without spin–orbit coupling. The plasma frequency is Drude's, unscreened. All electrons are taken to have one mean free path λ, which isn't calculated. Correlations that make electrons heavier are left out."], "caution": "The crystal's structure or ground state is in some doubt; see the notes after the results.", "structure": {"cell": {"a": 3.288, "b": 14.916, "c": 4.752}, "sites": [["Sc", "4c", 0, 0.0785, 0.25], ["Sc", "4c", 0, 0.7816, 0.25], ["Cu", "4c", 0, 0.4277, 0.25]], "relaxed_in": "r²SCAN", "starting_structure": "a calculated one from the Alexandria database"}, "values": {"plasma_frequency_eV": 3.37, "rms_fermi_velocity_1e5_m_per_s": 2.99, "resistivity_times_mean_free_path_1e-16_ohm_m2": 13.7, "lowest_plasma_frequency_eV": 2.65, "highest_plasma_frequency_eV": 3.86, "resistivity_times_mean_free_path_along_best_axis_1e-16_ohm_m2": 11.9, "resistivity_times_mean_free_path_along_worst_axis_1e-16_ohm_m2": 19.6}, "ground_state": {"method": "r²SCAN", "program": "dft", "energy_above_hull_meV_per_atom": 68, "magnetic_order": "none"}, "notes_on_the_results": {"notes": ["The plasma frequency is 3.86 eV along a, 3.50 along c and 2.65 along b, with a root mean square of 3.37. On their own k-mesh, these sums have 0.95 states per eV and atom at the Fermi level.", "The resistivity times λ is 11.9 × 10⁻¹⁶ Ω m² along a, 12.0 along c and 19.6 along b, with a harmonic mean of 13.7.", "The remaining notes are on the crystal's structure and ground state.", "The crystal lies 68 meV per atom above another structure of this formula, one built by analogy with a form of Sc₂Au, in space group Pnma."]}, "run_times": {"this_property": ["r²SCAN single point with band energies (6 atoms, 360 k-points, bands at 144 k-points): 15 s on 4 vCPUs (Intel Xeon).", "r²SCAN single point with band energies, 7 runs (6 atoms, 360 k-points): from 6 s (bands at 320 k-points) to 11 s (bands at 1,035 k-points) on 16 vCPUs, summing to 62 s.", "BoltzTraP2, band interpolation and Boltzmann transport, 4 runs (6 atoms, 6 bands): from 3 s (144 irreducible k-points) to 21 s (2,070 irreducible k-points) on 4 vCPUs (AMD EPYC), summing to 32 s.", "Together these used 20 vCPU-minutes."]}}